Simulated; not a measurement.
{"formula": "LaAgSb2", "space_group": "P4/nmm", "property": "the elastic constants, and the bulk, shear and Young's moduli, in HSE06", "method": {"name": "small strains in HSE06, starting from the crystal as relaxed in HSE06", "program": "dft", "run_in": "HSE06", "as_run": ["There are no elastic constants in HSE06. A strained cell's energy doesn't fit a stress that is linear in the strain, as happens near an instability. That was in r²SCAN at HSE06's lattice, where the cells are first relaxed, so none was run in HSE06."], "in_general": "The crystal is relaxed in HSE06, with D3 dispersion if its ground state is in HSE06+D3 or has layers, chains or molecules, and strained slightly along each independent direction, in its magnetic order. Each cell's atoms are relaxed on a coarse k-mesh, and r²SCAN's change of stress on a fine one corrects for that, except in magnetic, correlated or nearly gapless insulators. The moduli are Hill's means at 0 K. The DFT code relaxes the crystal and each strained cell's atoms, and gives the stresses. Our own scripts combine them and fit the constants."}, "structure": {"origin_choice": 2, "cell": {"a": 4.387, "c": 11.038}, "sites": [["La", "2c", 0.25, 0.25, 0.2615], ["Ag", "2a", 0.75, 0.25, 0], ["Sb", "2b", 0.75, 0.25, 0.5], ["Sb", "2c", 0.25, 0.25, 0.8303]], "relaxed_in": "HSE06", "starting_structure": "a calculated one from the Materials Project"}, "values": {"bulk_modulus_in_HSE06_in_GPa": null, "shear_modulus_in_HSE06_in_GPa": null, "Young's_modulus_in_HSE06_in_GPa": null}, "notes_on_the_results": {"notes": ["There are no elastic constants in HSE06. A strained cell's energy doesn't fit a stress that is linear in the strain, as happens near an instability. That was in r²SCAN at HSE06's lattice, where the cells are first relaxed, so none was run in HSE06."]}, "run_times": {"this_calculation": ["r²SCAN relaxation in a fixed cell for the elastic constants, 5 runs (8 atoms, 1,536 k-points): from 30 s (3 steps) to 5.8 min (8 steps) on 16 vCPUs (AMD EPYC), summing to 10 min."]}}